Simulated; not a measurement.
{"formula": "Bi3In5S12", "space_group": "C2/m", "property": "surface energy and band edges", "of": {"face": "(2 0 -1)", "terminations": ["S, with Bi (out of BiS) at 0.43 Å and S at 1.27 Å beneath it as cut", "S (out of BiS), with In at 0.23 Å and S at 0.83 Å beneath it as cut"]}, "method": {"name": "r²SCAN on a slab", "program": "dft"}, "notes": ["The cut isn't flat, but goes round some atoms.", "The slab's two sides differ, so its energy and stress are their means, and any pair of numbers is in the order of the terminations.", "The slab is bare and stoichiometric. A learned potential (PET-OMat) chose its cut.", "The values leave out spin–orbit coupling.", "The remaining notes are on the crystal's structure and ground state.", "With spin–orbit coupling a gap in r²SCAN is usually too narrow, so it needn't be nearer the real one than the gap without."], "caution": "Some of these results are doubtful; see the notes after them.", "values": {"mean_surface_energy_J_per_m2": null, "ionisation_energy_eV": null, "electron_affinity_eV": null}, "structure": {"cell": {"a": 33.423, "b": 3.892, "c": 14.464, "beta": 90.36}, "sites": [["Bi", "4i", 0.1344, 0, 0.4855], ["Bi", "4i", 0.3228, 0, 0.7699], ["Bi", "4i", 0.447, 0, 0.2902], ["In", "2a", 0, 0, 0], ["In", "2c", 0, 0, 0.5], ["In", "4i", 0.0698, 0, 0.22], ["In", "4i", 0.2179, 0, 0.9161], ["In", "4i", 0.3264, 0, 0.2799], ["In", "4i", 0.4022, 0, 0.0059], ["S", "4i", 0.0057, 0, 0.3187], ["S", "4i", 0.0621, 0, 0.9013], ["S", "4i", 0.1144, 0, 0.6816], ["S", "4i", 0.1251, 0, 0.1028], ["S", "4i", 0.193, 0, 0.3482], ["S", "4i", 0.2217, 0, 0.7372], ["S", "4i", 0.2277, 0, 0.0902], ["S", "4i", 0.3185, 0, 0.4591], ["S", "4i", 0.3376, 0, 0.1016], ["S", "4i", 0.397, 0, 0.6897], ["S", "4i", 0.4472, 0, 0.4729], ["S", "4i", 0.4661, 0, 0.8947]], "relaxed_in": "r²SCAN", "starting_structure": "a calculated one from the Materials Project", "slab": {"atoms": 80, "thickness_A": 21.9, "surface_cell": {"a": 3.89, "b": 22.12, "gamma": 85.0}}}, "ground_state": {"method": "r²SCAN", "program": "dft", "energy_above_hull_meV_per_atom": 10, "magnetic_order": "none"}, "notes_on_the_results": {"notes": ["As cut, the slab has an electric field inside, from a polar cut or from charge that passes between its sides, and it wasn't relaxed. Another termination of this face needn't have one. Such a field tilts a slab's levels, and makes its energy depend on its thickness. So its figures are unreliable, and none is given as a value.", "The cut breaks 2.3 In–S (2.57 to 2.58 Å) and 1.2 Bi–S (2.80 Å) bonds per nm², besides 8.2 Bi–S (3.28 to 3.41 Å) contacts, for the two new faces together.", "The remaining notes are on the crystal's structure and ground state.", "The ground state's band edges weren't searched for again with spin–orbit coupling, so its gap with that may be too wide.", "Spin–orbit coupling narrows the gap in r²SCAN little, if at all. In our tests on such compounds of Pb, Bi or Po, that gap was typically 20 to 30% narrower than HSE06's, which may itself be too wide."], "on_the_method": {"known_error": "None applies, since it gives no value."}}, "run_times": {"this_property": ["The learned potential PET-OMat, first guess at the structure, which DFT may not use (40 atoms): 9 s on 4 vCPUs (AMD EPYC).", "The learned potential PET-OMat, screening and relaxations of candidate slabs, 4 runs (at most 128 atoms): from 98 s (1 face) to 7.9 min (12 faces) on 16 vCPUs (AMD EPYC), summing to 17 min.", "r²SCAN relaxation in a fixed cell, 6 runs (cell with vacuum): from 26 s (40 atoms, 10 k-points, 6 steps) to 2.5 min (160 atoms, 3 k-points, 9 steps) on 16 vCPUs, summing to 8.2 min.", "r²SCAN single point, 22 runs: from 17 s (40 atoms, 18 k-points) to 13 min (160 atoms, 21 k-points, cell with vacuum) on 16 vCPUs (AMD EPYC), summing to 43 min.", "r²SCAN single point (40 atoms, 4 k-points, cell with vacuum): 21 s on 4 vCPUs (AMD EPYC).", "r²SCAN single point with band energies, 4 runs: from 19 s (40 atoms, 20 k-points, bands at 1 k-point) to 3.8 min (160 atoms, 3 k-points, bands at 11 k-points, cell with vacuum) on 16 vCPUs (AMD EPYC), summing to 9.4 min.", "HSE06 single point with band energies (40 atoms, 10 k-points, bands at 4 k-points): 73 s on 32 vCPUs (AMD EPYC).", "HSE06 single point (40 atoms, 4 k-points, cell with vacuum): 8.0 min on 16 vCPUs (AMD EPYC).", "HSE06 single point (80 atoms, 2 k-points, cell with vacuum): 1.9 h on 32 vCPUs (Intel Xeon).", "HSE06 single point, unfinished (80 atoms, 5 k-points, cell with vacuum): 5.0 h on 32 vCPUs (Intel Xeon).", "Together these used 245 vCPU-hours.", "These runs were for 6 cuts of its faces together."]}}